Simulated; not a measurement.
{"property": "binding of a point defect to a dislocation", "host": "Ge", "host_structure": "diamond-cubic", "dislocation": "30° Shockley partial", "burgers_vector": "1/6⟨112⟩, 2.32 Å long", "line": "⟨110⟩", "glide_plane": "{111}", "form": "glide set, with its core atoms paired along the line", "defect": "interstitial Na", "series": ["Interstitials at the 30° Shockley partial in Ge, by defect", "Interstitial Na at the dislocations of Ge, by dislocation", "Interstitial Na at the 30° Shockley partial in diamond-cubic elements, by host"], "definition": "The defect's energy in the perfect crystal less that at its best place found at the core, each over the same cell without it, so that a positive value means attraction. The defect is defined by the atoms added and removed, and may take any shape. The main value has the Fermi level at the middle of each method's own gap, and on each side the charge that HSE06 makes stable there, among those found. The cores' own bands keep their filling.", "cell": "A periodic cell of 576 atoms, 16.1 Å long along the line, has two straight dislocations of opposite sign, joined by a ribbon of intrinsic stacking fault. Each lies 19 Å from the nearest other, and the cell was strained to cancel its mean stress, except along the line. One dislocation takes the defect.", "method": "Plane-wave PAW DFT in our DFT code, at 0 K, with no vibrations or spin–orbit coupling. Every run has a cutoff of 330 eV (the middle of its fade, and below the program's default for many elements), with our DFT code's larger frozen core for Ge, and Gaussian smearing of 0.01 eV. r²SCAN relaxed the structures, at its own lattice. The values in HSE06 and a dielectric-dependent r²SCAN hybrid (5.6% exact exchange, which is 1/ε∞ in r²SCAN) are single points on those. Each supercell's energy follows our DFT code's search for lower electronic states, magnetic ones included. The reference is a perfect supercell of 576 atoms with the same length along the line. Forces are under 0.02 eV/Å, at the k-point (¼, ¼, ¼). Charged cells have Kumagai and Oba's correction, with r²SCAN's static permittivity (a mean of 17.7), and the two cells are aligned by the potential at the atoms farthest from the cores. A charge counts only where our own test finds its carriers bound to the defect, and not spread through the cell or along a core. A carrier that only a hybrid's own relaxation would trap is missed.", "search": "At the core the learned potential PET-MAD made 96 relaxations, from unlike hollows and other places and from random leaps. At each charge of the main search another learned potential relaxed 76 starts. In 40 more in all, the interstitial had changed places with a near atom. DFT relaxed 8 structures: the lowest of those, and at other charges its own lowest. The perfect crystal was searched likewise, with 2 in DFT.", "known_errors": "This kind of calculation missed its small check against measurements. In Si, r²SCAN binds neutral O 44% and neutral B 90% more strongly than measured, and neutral Au 53% more weakly, though measurements average over sites. A weaker check of sites, mostly against images of nitride alloys, passed with 9 of 10: in eight cases in GaN, AlN and diamond (four from one experiment) r²SCAN puts the solute on the observed side of the core, as its size alone would, and in GaN it picks the dislocation that gathers more Al, but not the one that gathers more Mg. Binding energies in other hosts, and the charge levels, are unchecked. In 15 repeats, a cell with 1.8 times the atoms changed r²SCAN's binding by 0.025 eV (3%) on average, and by up to 0.08 eV (20%) for a charged dopant in GaAs. In 5, a longer line changed it by 0.016 eV (1%) on average. In 29 random cases, two searches from different seeds, one twice as wide and neither with exchanges of atoms, gave main values within 0.05 eV in 25. For a vacancy and an interstitial in SiC they differed by 0.6 and 0.7 eV (19 and 66%). In 6 cases the energy at some charge differed by over 0.1 eV, so the other charges and the levels are less sure. On 67 bindings in 14 semiconductors, r²SCAN in VASP differed by 0.024 eV (2%) on average, and at most by 0.18 eV (43%), for Cu in InP. That leaves out five in which VASP ended in another spin state, and those in which it gave no value. In 58 tests of r²SCAN, PBEsol and RPBE on small cells, these settings gave forces within 0.5% of those at 600 eV with the default cores.", "doubts": ["Some of these results are doubtful; see the notes after them."], "charge": {"at_the_core": 1, "in_the_perfect_crystal": 1}, "binding_energy_eV": {"r²SCAN": 1.33, "HSE06": 1.34, "dielectric-dependent r²SCAN hybrid": 1.33}, "agreement": "All find attraction. They span 0.01 eV, or 1% of their mean size.", "by_charge": {"+1": {"r²SCAN at the core": "11 Ge at 2.86–3.43 Å, 0.0 μB", "r²SCAN in the perfect crystal": "10 Ge at 2.61–2.90 Å, 0.0 μB", "binding_eV": {"r²SCAN": 1.33, "HSE06": 1.34}}, "0": {"r²SCAN at the core": "leaves electrons in a band", "r²SCAN in the perfect crystal": "leaves electrons in a band"}, "−1": {"r²SCAN at the core": "leaves electrons in a band", "r²SCAN in the perfect crystal": "not calculated"}}, "charge_levels": {"about": "Transitions between the charges that count, in eV above the perfect crystal's valence edge, so with no shallow, hydrogen-like ones. HSE06 has only the charges that r²SCAN makes stable in or near its gap, at the core or in the crystal. The core's are given only within the window in which the clean core stays neutral, as judged by the clean array's bands and by opening a bond to trap two carriers.", "r²SCAN": {"crystal's_gap": 0.34, "in_the_perfect_crystal": "none found", "window": [0.09, 0.23], "at_the_core": "none found", "binding_eV_with_the_Fermi_level_at_the_window's_ends": [1.33, 1.33]}, "HSE06": {"crystal's_gap": 0.77, "in_the_perfect_crystal": "none found", "window": [0.11, 0.61], "at_the_core": "none found", "binding_eV_with_the_Fermi_level_at_the_window's_ends": [1.34, 1.34]}}, "by_place": {"about": "r²SCAN's binding at each unlike place that it relaxed, with the charge +1 there and in the perfect crystal.", "columns": ["x from the core's middle (Å)", "y", "the clean site's volume (% over the crystal's)", "nearest atoms", "binding (eV)"], "rows": [[0.1, 1.0, 3.4, "11 Ge at 2.86–3.43 Å", 1.33], [4.3, -1.3, 3.3, "12 Ge at 2.68–3.27 Å", 0.56], [0.6, -1.4, 4.7, "10 Ge at 2.67–3.22 Å", 0.53]]}, "structures_in_r²SCAN": {"about": "Of the main states. Atoms are given in Å from the guest, with z along the line, and at the core y normal to {111}. The crystal's nearest neighbours are 2.46 Å apart. An interstitial's clean site is the six nearest atoms of the clean cell. A Löwdin charge depends on its basis, and suits only a comparison of the two places.", "clean_core": {"period_ang": 8.03, "in_8.03_ang_of_line": {"rings_of_3_4_5_or_7_atoms": {"5": 3}, "atoms_without_their_four_usual_neighbours": {}}, "shortest_and_longest_bonds_ang": {"Ge–Ge": [2.41, 2.57]}, "least_and_greatest_bond_angle_deg": [90, 126]}, "at_the_core": {"ang_from_the_core's_middle": 1.1, "side": "the extra half-plane's (compressed)", "clean_site's_Voronoi_volume_percent_over_the_crystal's": 3.4, "electron's_potential_energy_at_the_clean_site_over_the_far_atoms'_eV": 0.07, "nearest_atoms": "11 Ge at 2.86–3.43 Å", "host_atoms_that_moved_over_0.3_bonds": 0, "Lowdin_charge_e": 0.78, "moment_added_to_the_cell_muB": 0.0, "charge_correction_eV": 0.05, "atoms": ["Na 0.00 0.00 0.00", "Ge -0.01 -0.08 2.86", "Ge 0.01 -0.08 -2.86", "Ge 2.04 -1.14 1.80", "Ge -2.07 -1.12 -1.81", "Ge 0.01 2.28 -2.10", "Ge -0.01 2.29 2.13", "Ge -1.13 3.00 0.04", "Ge 3.18 -0.28 -0.28", "Ge -3.22 -0.28 0.28", "Ge -2.17 -1.11 2.40", "Ge 2.15 -1.14 -2.41", "Ge 3.38 2.20 -0.18", "Ge -3.41 2.17 0.21", "Ge 1.77 -3.57 1.27", "Ge -1.85 -3.54 -1.27", "Ge 2.29 3.06 1.88", "Ge 2.31 3.06 -2.18"]}, "in_the_perfect_crystal": {"nearest_atoms": "10 Ge at 2.61–2.90 Å", "host_atoms_that_moved_over_0.3_bonds": 0, "Lowdin_charge_e": 0.76, "moment_added_to_the_cell_muB": 0.0, "charge_correction_eV": 0.05, "atoms": ["Na 0.00 0.00 0.00", "Ge 1.23 -0.87 2.13", "Ge 1.23 -0.87 -2.13", "Ge -2.46 -0.87 0.00", "Ge 0.00 2.61 0.00", "Ge -2.36 1.67 0.00", "Ge 1.18 1.67 2.05", "Ge 1.18 1.67 -2.05", "Ge -1.18 -1.67 -2.05", "Ge -1.18 -1.67 2.05", "Ge 2.37 -1.67 0.00"]}}, "notes_on_the_results": {"doubts": ["Our DFT code warned of gap_may_close in HSE06 and the dielectric-dependent r²SCAN hybrid."]}, "run_times": ["r²SCAN relaxation of the host alone in the dipole's cell, with a search for lower electronic states, in our DFT code (576 atoms): 397 s on 32 vCPUs (AMD EPYC).", "a search of a defect's sites and shapes, with the learned potential PET-MAD, 2 runs (576 atoms): 169 to 258 s each on 16 vCPUs (Intel Xeon).", "r²SCAN relaxation of the defect in the dipole's cell, with a search for lower electronic states, in our DFT code, 8 runs (577 atoms): 29 to 72 s each on one H100.", "relaxations with a learned potential, and not DFT, 10 runs (577 atoms): 6 to 16 s each on one shared H100.", "HSE06 single point of the defect in the dipole's cell, with a search for lower electronic states, in our DFT code (577 atoms): 51 s on one H100.", "HSE06 single point of the host alone in the dipole's cell, with a search for lower electronic states, in our DFT code (576 atoms): 48 s on one H200.", "r²SCAN relaxation of carriers that the clean core traps, in the dipole's cell, with a search for lower electronic states, in our DFT code, 2 runs (576 atoms): 408 to 462 s each on 32 vCPUs (AMD EPYC).", "dielectric-dependent r²SCAN hybrid single point of the defect in the dipole's cell, with a search for lower electronic states, in our DFT code (577 atoms): 66 s on one H100.", "dielectric-dependent r²SCAN hybrid single point of the host alone in the dipole's cell, with a search for lower electronic states, in our DFT code (576 atoms): 66 s on one H200.", "r²SCAN relaxation of the host alone in the perfect supercell, with a search for lower electronic states, in our DFT code (576 atoms): 359 s on 32 vCPUs (AMD EPYC).", "r²SCAN relaxation of the defect in the perfect supercell, with a search for lower electronic states, in our DFT code, 2 runs (577 atoms): 27 to 53 s each on one H100.", "HSE06 single point of the defect in the perfect supercell, with a search for lower electronic states, in our DFT code (577 atoms): 50 s on one H100.", "HSE06 single point of the host alone in the perfect supercell, with a search for lower electronic states, in our DFT code (576 atoms): 46 s on one H200.", "dielectric-dependent r²SCAN hybrid single point of the defect in the perfect supercell, with a search for lower electronic states, in our DFT code (577 atoms): 63 s on one H100.", "dielectric-dependent r²SCAN hybrid single point of the host alone in the perfect supercell, with a search for lower electronic states, in our DFT code (576 atoms): 62 s on one H200."]}